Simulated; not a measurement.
{"formula": "Ti6Bi2N", "space_group": "P-3m1", "property": "relaxed structure and formation energy", "method": {"name": "r²SCAN", "program": "our DFT code", "known_error": "On compounds other than oxides and halides in our tests, it missed measured formation enthalpies by 0.06 eV per atom and volumes by 1.6% on average. Its competing phases and elements may have used any of our builds. Put on one zero, their energies agreed within 0.13 meV per atom in nine of ten, but about one magnetic run in fifty ended in another state."}, "notes": ["A learned potential took the relaxation's first steps, and DFT finished it. No distortion of lower symmetry was looked for, except any that an order of spins or orbitals brings, so the crystal may be unstable against one.", "The hull is built from a list of measured and predicted phases of these elements, in the same method. Most of those were relaxed by a learned potential and then loosely by DFT, which in a few left the potential's cell as it was.", "In our tests the cohesive energies of 22 transition metals missed by 0.4 eV per atom on average, and a compound carries its elements' errors in proportion.", "Without spin–orbit coupling, which lowers free atoms of Tl, Pb, Bi and Po, the cohesive energy is too high.", "The states at the Fermi level are averaged over about 0.1 eV.", "The formation energy is relative to ω-Ti (lower in r²SCAN than its usual form), rhombohedral Bi and N₂ molecules.", "Our list of phases has no other structure of this formula, so none was compared."], "caution": "Some of these results are doubtful; see the notes after them.", "values": {"formation_energy_eV_per_atom": -0.588, "energy_above_hull_meV_per_atom": 64, "cohesive_energy_eV_per_atom": 4.75, "band_gap_eV": 0.0, "states_at_fermi_level_per_eV_per_atom": 0.88, "unenhanced_sommerfeld_coefficient_mJ_per_K2_per_mol_of_atoms": 2.07, "density_g_per_cm3": 7.91, "volume_Å3_per_atom": 16.78, "magnetic_order": "antiferromagnetic", "kind_of_order_is_decided_in_this_method": false, "net_moment_μB_per_formula_unit": 0.0, "formation_energy_with_spin_orbit_eV_per_atom": -0.559, "band_gap_with_spin_orbit_eV": 0.0, "states_at_fermi_level_with_spin_orbit_per_eV_per_atom": 0.86, "dimensions_of_bonding": 3, "is_polar": false, "nearest_neighbours_Å": {"Ti–N": 2.08, "Ti–Bi": 2.99}, "neighbours": {"Ti": "1 N at 2.08 Å, 8 Ti (4 at 2.85, 2 at 3.03 and 2 at 3.13 Å) and 4 Bi (2 at 2.99, 1 at 3.02 and 1 at 3.05 Å)", "Bi": "12 Ti (6 at 2.99, 3 at 3.02 and 3 at 3.05 Å) [anticuboctahedron]", "N": "6 Ti at 2.08 Å [NTi₆ octahedron, angles 86 to 94°]"}, "lowest_mixture_of_other_formulas": [{"formula": "Ti2Bi", "space_group": "I4/mmm", "share_of_atoms": 0.667, "formation_energy_eV_per_atom": -0.248, "structure_is_from": "the Materials Project"}, {"formula": "Ti2N", "space_group": "P4_2/mnm", "share_of_atoms": 0.333, "formation_energy_eV_per_atom": -1.458, "structure_is_from": "the Materials Project"}], "energy_above_that_mixture_meV_per_atom": 64}, "structure": {"cell": {"a": 5.979, "c": 4.877}, "sites": [["Ti", "6i", 0.1587, 0.8413, 0.2614], ["Bi", "2d", "1/3", "2/3", 0.7584], ["N", "1a", 0, 0, 0]], "relaxed_in": "r²SCAN", "before_relaxation": {"source": "a calculated one from the Alexandria database", "space_group": "P-3m1", "cell": {"a": 6.03, "c": 4.873}, "sites": [["Ti", "6i", 0.1583, 0.8417, 0.2604], ["Bi", "2d", "1/3", "2/3", 0.7573], ["N", "1a", 0, 0, 0]]}}, "repeats": [{"of": "relaxation and ground state", "report": ["VASP relaxed Ti₆Bi₂N again in r²SCAN, from our DFT code's structure but with its own starting spins, with VASP's own PAW files and energies of the elements. Our DFT code's values are in brackets.", "It has space group P-3m1, with a = 5.988 Å (5.979 Å), c = 4.873 Å (4.877 Å), and no atom shifted by more than 0.004 Å within the cell.", "Formation energy: −0.589 eV per atom (−0.588).", "Volume: 16.81 Å³ per atom (16.78).", "Gap: 0.00 eV (0.00).", "Net moment: 0.00 μB per formula unit (0.00).", "Largest site moment: 0.29 μB (0.24).", "Magnetism: undecided, since the lowest states are too close to rank with confidence. The results here are for one of them, which is antiferromagnetic, with no net moment. Spins are opposed in half of the Ti–Ti pairs at 2.85 Å and in 1/3 at 3.04 Å. The pairs that N bridges at over 140° are Ti–N–Ti at 4.16 Å (180°), all opposed. The moments within atomic spheres, whose radii are about 0.4 of each atom's shortest bond and so grow with it, are Ti ±0.29 and ±0.15 μB. DFT often gives a metal weak moments that the real one lacks, so these may not be real.", "This is the lowest state found from 11 collinear starts. On the structure relaxed from parallel spins, rougher runs with fewer k-points give the states these energies in meV per Ti, by the share of pairs that are opposed: this order (2/3 of bridged Ti–Ti at 2.84 Å, 1/3 of other Ti–Ti at 2.86 Å and all of Ti–Ti at 4.15 Å), −0.4; all of bridged Ti–Ti at 2.84 Å, none of other Ti–Ti at 2.86 Å and all of Ti–Ti at 4.15 Å, −0.4; 2/3 of bridged Ti–Ti at 2.84 Å, none of other Ti–Ti at 2.86 Å and all of Ti–Ti at 4.15 Å, −0.4; no moments, 0. With each relaxed and with the full k-points, this state lies 1.1 meV per Ti below the state without moments. The list leaves out further states, from +1.1 up.", "This order strains the crystal by up to 0.3% and shifts atoms by up to 0.01 Å, which is averaged out in the structure above."], "run_times": {"this_calculation": ["The learned potential PET-OMat, finite-difference Hessian to precondition DFT's relaxation, 3 runs (9 atoms): 7 to 16 s each on 4 vCPUs, summing to 30 s."]}}], "notes_on_the_results": {"notes": ["The values with spin–orbit coupling rest on a further run, with no atom moved and the spins started along c. All the others leave it out. In our tests on four compounds of Pb, formation energies lay 0.12 eV per atom below measured enthalpies on average without the coupling, and 0.03 below with it. The coupling's change in the states at the Fermi level is only rough, above all near a band's edge, since its tetrahedra aren't corrected for the bands' curvature.", "The magnetic order is undecided, since the lowest states are too close to rank with confidence. DFT often gives a metal weak moments that the real one lacks, so this one's may not be real.", "In its magnetic order, a distortion strains the crystal by up to 0.3%, which is averaged out in the structure that is given."]}, "run_times": {"relaxation_and_ground_state": ["The learned potential PET-MAD, first guess at the structure, which DFT may not use (9 atoms): 9 s on 4 vCPUs (Intel Xeon).", "Our DFT code, r²SCAN single point, 5 runs (9 atoms): from 6 s (384 k-points, light settings) to 17 s (384 k-points, spin-polarised, light settings) on 4 vCPUs (AMD EPYC), summing to 65 s.", "Our DFT code, r²SCAN single point, 10 runs (spin-polarised): from 10 s (18 atoms, 192 k-points, light settings) to 52 s (9 atoms, 750 k-points) on 16 vCPUs (AMD EPYC), summing to 4.3 min.", "Our DFT code, r²SCAN relaxation, 3 runs (9 atoms): from 14 s (384 k-points, 5 steps) to 3.0 min (750 k-points, spin-polarised, 6 steps) on 16 vCPUs (AMD EPYC), summing to 5.3 min.", "Our DFT code, r²SCAN single point with band energies (9 atoms, 750 k-points, bands at 391 k-points, spin-polarised): 75 s on 16 vCPUs (AMD EPYC).", "Our DFT code, r²SCAN single point with density of states (9 atoms, 126 k-points, 1,008-point k-mesh for the density of states, spin-polarised): 27 s on 16 vCPUs (AMD EPYC).", "Our DFT code, r²SCAN+SOC single point with density of states (9 atoms, 126 k-points, 1,008-point k-mesh for the density of states): 1.8 min on 16 vCPUs (AMD EPYC).", "Together these used 3.6 vCPU-hours."]}}